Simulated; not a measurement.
{"formula": "BiIn2CrO6", "space_group": "R3", "property": "electric field gradients and quadrupole couplings", "method": {"name": "r²SCAN+U (U = 1 eV on Cr)", "program": "dft", "known_error": "In our tests on 74 crystals, none a known magnet or with a U, 83 quadrupole couplings lay typically 10% from the measured ones, but small ones can be far off, and in four salts with nearly degenerate d orbitals Fe's Mössbauer splittings were mostly 1.6 to 3 times too large."}, "notes": ["The gradients are for atoms at rest. Vzz is the tensor's principal value of largest size. A coupling is the size of eQVzz/h, for the isotope's tabulated quadrupole moment Q (Stone, IAEA, INDC(NDS)-0833, 2021, and for Bi arXiv:2503.19488). A site's number counts its element's sites in the structure's order. The gradients are calculated with harder PAW data than usual, which can change the gradients at elements other than Bi by about a tenth.", "Spin–orbit coupling is left out, which can move the gradients at and beside Bi and In. In our tests it moved some heavy elements' by next to nothing, and Bi's in Bi₂Se₃ by over half.", "The gradients are those of the magnetic state, whose order, uneven filling of the orbitals or slight distortion can give a site a gradient or an asymmetry that the structure's symmetry forbids. Where it makes a site's atoms differ, the largest is given. An NQR line leaves out the hyperfine field of that order, which would split it.", "The remaining notes are on the crystal's structure and ground state.", "In our tests on oxides, the gap in r²SCAN with a U missed measured ones by 0.5 eV on average, and was about as often too wide as too narrow.", "With spin–orbit coupling a gap in r²SCAN+U is usually too narrow, so it needn't be nearer the real one than the gap without.", "r²SCAN+U can choose the wrong magnetic order, or give one to a crystal that really has none."], "structure": {"cell": {"a": 5.516, "c": 14.617}, "sites": [["Bi", "3a", 0, 0, 0], ["In", "3a", 0, 0, 0.2158], ["In", "3a", 0, 0, 0.7292], ["Cr", "3a", 0, 0, 0.521], ["O", "9b", 0.0059, 0.6487, 0.7874], ["O", "9b", 0.0732, 0.3792, 0.278]], "relaxed_in": "r²SCAN+U (U = 1 eV on Cr)", "starting_structure": "a calculated one from the Alexandria database"}, "values": {"sites": {"Bi": {"Vzz_1e21_V_per_m2": 12.5, "asymmetry": 0.0, "Vzz_axis": "along c", "isotope": "209Bi", "quadrupole_coupling_size_MHz": 127, "highest_NQR_line_MHz": 21.2}, "In1": {"Vzz_1e21_V_per_m2": 6.32, "asymmetry": 0.0, "isotope": "115In", "quadrupole_coupling_size_MHz": 118, "highest_NQR_line_MHz": 19.7}, "In2": {"Vzz_1e21_V_per_m2": 4.81, "asymmetry": 0.0, "isotope": "115In", "quadrupole_coupling_size_MHz": 89.8, "highest_NQR_line_MHz": 15.0}, "Cr": {"Vzz_1e21_V_per_m2": 0.099, "asymmetry": 0.0, "isotope": "53Cr", "quadrupole_coupling_size_MHz": 0.359, "highest_NQR_line_MHz": 0.179}, "O1": {"Vzz_1e21_V_per_m2": -4.44, "asymmetry": 0.54, "isotope": "17O", "quadrupole_coupling_size_MHz": 2.75, "highest_NQR_line_MHz": 0.783}, "O2": {"Vzz_1e21_V_per_m2": -3.17, "asymmetry": 0.36, "isotope": "17O", "quadrupole_coupling_size_MHz": 1.96, "highest_NQR_line_MHz": 0.574}}}, "ground_state": {"method": "r²SCAN+U", "program": "dft", "energy_above_hull_meV_per_atom": 98, "magnetic_order": "antiferromagnetic"}, "notes_on_the_results": {"notes": ["By Löwdin's projections, Bi's p orbital along the axis of Vzz holds 0.52 electrons, and the two across it 0.52 each on average. These counts move charge from anions to cations, so they compare only between sites with like neighbours, and to about 0.03 electron. In our tests an imbalance of under 0.2 electron followed the gradient poorly."]}, "run_times": {"this_property": ["r²SCAN+U single point with electric field gradients (20 atoms, 196 k-points, spin-polarised, 800 eV cutoff): 43 s on 16 vCPUs (AMD EPYC).", "r²SCAN+U single point (20 atoms, 196 k-points, spin-polarised): 40 s on 16 vCPUs (AMD EPYC).", "Together these used 22 vCPU-minutes."]}}